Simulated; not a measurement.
{"formula": "La2NiIr", "space_group": "Amm2", "property": "Mössbauer parameters", "of": {"nucleus": "193Ir"}, "method": {"name": "r²SCAN", "program": "dft", "known_error": "These runs use's own PAW data, which differ from the ground state's."}, "notes": ["Spin–orbit coupling is left out, which can move the gradients at and beside Ir. In our tests it moved some heavy elements' by next to nothing, and Bi's in Bi₂Se₃ by over half."], "caution": "The crystal's structure or ground state is in some doubt; see the notes after the results.", "values": {"sites": {"Ir": {"isomer_shift_mm_per_s": 2.51, "quadrupole_splitting_mm_per_s": 2.45, "Vzz_1e21_V_per_m2": 15.8, "asymmetry": 0.2, "Vzz_axis": "along b"}}}, "structure": {"cell": {"a": 4.217, "b": 3.992, "c": 11.119}, "sites": [["La", "2a", 0, 0, 0], ["La", "2b", 0.5, 0, 0.2742], ["Ni", "2a", 0, 0, 0.7141], ["Ir", "2b", 0.5, 0, 0.5583]], "relaxed_in": "r²SCAN", "starting_structure": "a calculated one, made by putting other elements into a structure from the Materials Project or the Crystallography Open Database and relaxing it with the learned potential PET-OMat"}, "ground_state": {"method": "r²SCAN", "program": "dft", "energy_above_hull_meV_per_atom": 27, "magnetic_order": "none"}, "notes_on_the_results": {"notes": ["The parameters are for atoms at rest. Velocities are for the γ ray of 73 keV. The splitting has the sign of eQVzz, for the ground level's tabulated quadrupole moment Q of +751 mb (Stone, IAEA, INDC(NDS)-0833, 2021).", "By Löwdin's projections in the DFT code, Ir's d orbitals hold 8.17 electrons, and dxy + dx²−y² − (dxz + dyz)/2 − dz² is −0.04, with z along the axis of Vzz. These counts move charge from anions to cations, so they compare only between sites with like neighbours, and to about 0.03 electron. A positive imbalance makes Vzz more positive, but uneven p orbitals, which aren't counted, often outweigh it.", "The isomer shift is against Ir metal, from the density at the nucleus by a straight line that is fitted to the measured shifts of 7 sites. So few sites make the known error itself unsure, and five of them are complex ions, which we calculated in salts of our own choice.", "The remaining notes are on the crystal's structure and ground state.", "Another structure of this formula, one from OQMD in space group P2_1/m, lies 14 meV per atom below the crystal."]}, "run_times": {"this_property": ["r²SCAN single point with electric field gradients (4 atoms, 11,172 k-points): 86 s on 16 vCPUs (Intel Xeon).", "r²SCAN single point with electric field gradients on a coarser k-mesh as a check (4 atoms, 4,200 k-points): 2.4 min on 4 vCPUs (Intel Xeon).", "r²SCAN single point (4 atoms, 2,304 k-points): 67 s on 4 vCPUs (AMD EPYC).", "Together these used 37 vCPU-minutes."]}}